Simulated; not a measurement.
{"formula": "IrAl3", "space_group": "P6_3/mmc", "property": "lattice thermal conductivity", "of": {"temperature_K": 600}, "method": {"name": "the phonons' Boltzmann equation with three-phonon, four-phonon and isotope scattering but none by electrons, and wave-like tunnelling between branches, on forces from r²SCAN", "program": "The DFT code, phono3py 4.13 and FourPhonon 1.3, with our own scripts for the force constants", "known_error": "In our test on six metals, against the lattice's part in published calculations that have the electrons' scattering, three came within 15% and three were about 2 to 4 times too high, and four carbides and nitrides that we checked for their high values were 4 to 9 times too high."}, "notes": ["The conductivity is a mean over directions, for the perfect lattice as it is at 0 K, whether or not that survives to this temperature.", "The force constants were fitted to the forces in 78 randomly displaced supercells, without the long-range forces of Born charges, which need a gap.", "In r²SCAN the crystal has no gap, or one of under 0.1 eV. Heat that electrons carry, which is most of a good metal's, is left out, and so is their scattering of phonons. In our test, InAs, InSb and black phosphorus, whose calculated gaps are under 0.1 eV, came within 13% of their measured conductivities. Cu, TiC and θ-TaN came within 15% of the lattice's part in published calculations that have that scattering, but W was 4 times as high. Al was about 2 to 3.5 times as high as published even without it.", "The strongest bonds set the cubic forces' share, which says little of a loosely held atom.", "The carriers' medians are weighted by the heat that each mode carries, and that of the free path needn't be the product of the other two. These medians follow whichever modes still carry the heat, so more scattering can raise them.", "Branches are counted from the lowest at each wavevector.", "The phonons' mesh has 1,183 wavevectors, and a listed mode's share of the heat is that of all its equivalent wavevectors together. The modes nearest Γ also stand for the longer waves that the mesh misses, so their shares, and those of the lowest frequencies, depend on the mesh.", "Tunnelling between branches is in the conductivity, and is left out of the shares of the heat and of the medians. Tunnelling isn't calculated again for any figure in grains, with one isotope or without four-phonon scattering.", "The grains' walls are taken to scatter every phonon.", "The heat capacity and the diffusivity too are the vibrations' alone.", "The supercells' electrons are smeared by 0.2 eV, which weakens any anomaly that comes from the Fermi surface.", "Wavevectors q are in the reciprocal axes of the conventional cell.", "The values leave out spin–orbit coupling."], "caution": "Some of these results are doubtful; see the notes after them.", "structure": {"cell": {"a": 4.271, "c": 7.743}, "sites": [["Ir", "2c", "1/3", "2/3", 0.25], ["Al", "2b", 0, 0, 0.25], ["Al", "4f", "1/3", "2/3", 0.5798]], "relaxed_in": "r²SCAN", "starting_structure": "a calculated one from the Materials Project"}, "values": {"conductivity_W_per_m_K": 2.6, "conductivity_by_axis_W_per_m_K": {"a": 2.6, "b": 2.6, "c": 2.7}, "isotopically_pure_conductivity_W_per_m_K": 2.6, "conductivity_in_100_nm_grains_W_per_m_K": 2.3, "lattice_thermal_diffusivity_mm2_per_s": 1.0, "isochoric_heat_capacity_MJ_per_m3_K": 2.62, "heat_carriers": {"median_free_path_nm": 5.7, "median_speed_km_per_s": 2.7, "median_lifetime_ps": 2.2, "percent_of_heat_capacity_that_carries_half_the_heat": 2.3}, "frequency_below_which_heat_is_carried_cm-1": {"50%": 80, "90%": 190}, "percent_of_heat_by_frequency_cm-1": {"0 to 50": 24, "50 to 100": 42, "100 to 150": 20, "150 to 200": 4, "200 to 250": 2, "250 to 300": 2, "over 300": 5}, "percent_of_heat_by_branch": {"1": 16, "2": 23, "3": 22, "4": 8, "5": 11, "6": 4, "7 to 24": 17}, "modes_that_carry_the_most_heat": [{"branch": 3, "at": "q = (1/13, 0, 1/7)", "equivalent_wavevectors": 12, "frequency_cm-1": 52, "speed_km_per_s": 5.2, "lifetime_ps": 8.9, "percent_of_heat": 5.8}, {"branch": 3, "at": "q = (1/13, 0, 0)", "equivalent_wavevectors": 6, "frequency_cm-1": 41, "speed_km_per_s": 5.7, "lifetime_ps": 8.3, "percent_of_heat": 3.8}, {"branch": 2, "at": "q = (1/13, 0, 0)", "equivalent_wavevectors": 6, "frequency_cm-1": 20, "speed_km_per_s": 2.8, "lifetime_ps": 27, "percent_of_heat": 3.0}, {"branch": 2, "at": "q = (1/13, 0, 1/7)", "equivalent_wavevectors": 12, "frequency_cm-1": 37, "speed_km_per_s": 3.9, "lifetime_ps": 7.7, "percent_of_heat": 2.7}, {"branch": 5, "at": "q = (1/13, 0, 2/7)", "equivalent_wavevectors": 12, "frequency_cm-1": 83, "speed_km_per_s": 5.2, "lifetime_ps": 4.5, "percent_of_heat": 2.4}, {"branch": 3, "at": "q = (0, 0, 1/7)", "equivalent_wavevectors": 2, "frequency_cm-1": 42, "speed_km_per_s": 6.6, "lifetime_ps": 12, "percent_of_heat": 2.3}, {"branch": 2, "at": "q = (1/13, 1/13, 1/7)", "equivalent_wavevectors": 12, "frequency_cm-1": 48, "speed_km_per_s": 3.9, "lifetime_ps": 5.0, "percent_of_heat": 1.4}, {"branch": 2, "at": "q = (2/13, 1/13, 1/7)", "equivalent_wavevectors": 24, "frequency_cm-1": 60, "speed_km_per_s": 3.3, "lifetime_ps": 3.6, "percent_of_heat": 1.4}], "heat_capacity_weighted_anharmonic_linewidth_percent_of_frequency": 5.9, "cubic_forces_at_classical_thermal_displacements_percent_of_harmonic": 23, "four_phonon_percent_of_heat_carrying_phonons_scattering": 10, "tunnelling_percent_of_conductivity": 15}, "ground_state": {"method": "r²SCAN", "program": "dft", "energy_above_hull_meV_per_atom": 0, "magnetic_order": "none"}, "notes_on_the_results": {"notes": ["The conductivity would be 10% higher without four-phonon scattering, and unchanged in the relaxation-time approximation.", "Our own correction for the longest sound waves, which phono3py's mesh samples poorly, gives 8% of the conductivity.", "At 600 K its phonons are strongly damped. Heat then also shifts their frequencies, which is left out, and can change the value by a third or more.", "A separate calculation of its harmonic spectrum, by frozen waves, found no imaginary mode at its own wavevectors."]}, "run_times": {"this_property": ["Drawing of randomly displaced supercells: 1 s on 4 vCPUs (AMD EPYC).", "r²SCAN single point, 82 runs: from 6 s (24 atoms, 54 k-points) to 41 s (40 atoms, 48 k-points) on 16 vCPUs, summing to 22 min.", "phono3py and FourPhonon, phonon Boltzmann transport with three-phonon scattering and randomly sampled four-phonon processes, after a fit of force constants to given forces (8 atoms, 1,183 three-phonon q-points): 85 s on 16 vCPUs (Intel Xeon).", "Together these used 6.2 vCPU-hours."]}}